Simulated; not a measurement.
{"formula": "Sr2Pt4Zn3In", "space_group": "P-4m2", "property": "electric field gradients and quadrupole couplings", "method": {"name": "r²SCAN", "program": "dft", "known_error": "These runs use's own PAW data, which differ from the ground state's."}, "notes": ["The gradients are for atoms at rest. Vzz is the tensor's principal value of largest size. A coupling is the size of eQVzz/h, for the isotope's tabulated quadrupole moment Q (Stone, IAEA, INDC(NDS)-0833, 2021). A site's number counts its element's sites in the structure's order.", "Spin–orbit coupling is left out, which can move the gradients at and beside Pt and In. In our tests it moved some heavy elements' by next to nothing, and Bi's in Bi₂Se₃ by over half."], "caution": "Some of these results are doubtful; see the notes after them.", "structure": {"cell": {"a": 4.323, "c": 10.825}, "sites": [["Sr", "2g", 0, 0.5, 0.2343], ["Pt", "1a", 0, 0, 0], ["Pt", "1b", 0.5, 0.5, 0], ["Pt", "2g", 0, 0.5, 0.6432], ["Zn", "1c", 0.5, 0.5, 0.5], ["Zn", "2g", 0, 0.5, 0.8759], ["In", "1d", 0, 0, 0.5]], "relaxed_in": "r²SCAN", "starting_structure": "a calculated one from the Alexandria database"}, "values": {"sites": {"Sr": {"Vzz_1e21_V_per_m2": 1.46, "asymmetry": 0.74, "isotope": "87Sr", "quadrupole_coupling_size_MHz": 10.7, "highest_NQR_line_MHz": 1.71}, "Pt1": {"Vzz_1e21_V_per_m2": 21.0, "asymmetry": 0.0, "Vzz_axis": "along c"}, "Pt2": {"Vzz_1e21_V_per_m2": 21.5, "asymmetry": 0.0, "Vzz_axis": "along c"}, "Pt3": {"Vzz_1e21_V_per_m2": -15.8, "asymmetry": 0.39, "Vzz_axis": "along c (towards a neighbouring Zn)"}, "Zn1": {"Vzz_1e21_V_per_m2": 1.33, "asymmetry": 0.0, "isotope": "67Zn", "quadrupole_coupling_size_MHz": 3.93, "highest_NQR_line_MHz": 1.18}, "Zn2": {"Vzz_1e21_V_per_m2": -4.99, "asymmetry": 0.02, "isotope": "67Zn", "quadrupole_coupling_size_MHz": 14.7, "highest_NQR_line_MHz": 4.42}, "In": {"Vzz_1e21_V_per_m2": -0.86, "asymmetry": 0.0, "isotope": "115In", "quadrupole_coupling_size_MHz": 16.1, "highest_NQR_line_MHz": 2.69}}}, "ground_state": {"method": "r²SCAN", "program": "dft", "energy_above_hull_meV_per_atom": 30, "magnetic_order": "none"}, "notes_on_the_results": {"notes": ["By Löwdin's projections in the DFT code, Pt1's d orbitals hold 9.26 electrons, and dxy + dx²−y² − (dxz + dyz)/2 − dz² is −0.08, with z along the axis of Vzz; Pt2's d orbitals hold 9.26 electrons, and dxy + dx²−y² − (dxz + dyz)/2 − dz² is −0.08, with z along the axis of Vzz; Pt3's d orbitals hold 9.26 electrons, and dxy + dx²−y² − (dxz + dyz)/2 − dz² is +0.03, with z along the axis of Vzz. These counts move charge from anions to cations, so they compare only between sites with like neighbours, and to about 0.03 electron. A positive imbalance makes Vzz more positive, but uneven p orbitals, which aren't counted, often outweigh it.", "The gradient at Pt1, Pt2 and Pt3 is what is left of large parts that cancel.", "At Sr, Zn1, Zn2 and In, a coarser mesh of k-points may change the gradient by up to a quarter, or by 0.04 × 10²¹ V/m² where it is small.", "We haven't compared a gradient at Pt1, Pt2 and Pt3 with measurement, so the known error doesn't cover it."]}, "run_times": {"this_property": ["r²SCAN single point with electric field gradients (10 atoms, 1,960 k-points): 87 s on 4 vCPUs (Intel Xeon).", "r²SCAN single point with electric field gradients on a coarser k-mesh as a check (10 atoms, 968 k-points): 31 s on 4 vCPUs (Intel Xeon).", "r²SCAN single point (10 atoms, 432 k-points): 46 s on 4 vCPUs (AMD EPYC).", "Together these used 11 vCPU-minutes."]}}